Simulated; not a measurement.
{"material": "amorphous SiO₂/largely crystalline HfO₂ with an oxide layer of 75% Tl and 25% La", "family": "dipole layers between amorphous silica and largely crystalline hafnia", "design": {"dopant": "Tl", "codopant": "La", "share": 25}, "added_cations_1e14_per_cm2": {"La": 1.81, "Tl": 5.44}, "method": "Learned potentials made this structure. NEP89 quenched the two films, and PET-MAD relaxed them, and then, with every mass set to 25 u, melted the middle of the stack at 5000 K, held it at 3200 K for 4.5 ps, cooled it to 1400 K in 9 ps and then to 100 K, and relaxed it. r²SCAN at 500 eV (PAW, Γ point, dipole correction) then relaxed it for up to 12 steps, towards 0.12 eV/Å. Atoms tagged 0 stayed where the potentials put them, and those tagged 2 moved as one body. The undoped stacks' and crystalline oxides' values were calculated beforehand in the DFT code, with the same PAW files. A threshold shift is the vacuum step of a blank, which is the same stack with a layer of HfO₂, less this stack's.", "check_against_measurements": "This method missed its check: for six elements, differences between mean shifts were 0.32 V off, where 0.25 was allowed and predicting no change gives 0.44. That supports a large change's direction, and not its size. The other quantities are unchecked. No measured shift was compared for Tl.", "limits": "There is no silicon channel, gate metal or fixed charge, and the layer was put at the interface by hand. The potentials have no explicit long-range electrostatics. PET-MAD's energies favour large dipoles more than r²SCAN's do, so it probably exaggerates differences between layers. The slab's free faces can set its gap. The melt's height is fixed by an assumed volume for each oxide, which the added thickness mostly repeats.", "note": "This is one small glass. Its step scatters from glass to glass by 0.6 to 1.2 V, depending on the layer, so only the mean of many is a prediction. A state's shares are as the DFT code divides it among the atoms, and another division would give other shares.", "zero_of_the_shifts": "The blank only adds HfO₂ to HfO₂, which should shift nothing, yet its vacuum step lies 0.26 ± 0.05 V from that of the stack with no layer, for an unknown cause. So the zero of these shifts is unsure by about that much, and those from the blank were mostly more negative than the measured ones.", "threshold_shift_of_all_cells_V": {"mean": -1.09, "standard_error": 0.087, "cells": 125, "mean_from_the_stack_with_no_layer": -0.82}, "r2SCAN": {"vacuum_step_hafnia_less_silica_eV": -1.107, "slab_gap_eV": 3.387, "highest_filled_state_shares": {"O": 0.63, "Si": 0.01, "Hf": 0.03, "La": 0.0, "Tl": 0.33}, "lowest_empty_state_shares": {"O": 0.3, "Si": 0.02, "Hf": 0.03, "La": 0.02, "Tl": 0.63}, "threshold_shift_V": -0.722, "largest_force_left_eV_per_angstrom": 3.422, "dopants": {"La": {"effective_coordination_number": 5.15, "oxygen_bond_angstrom": 2.39, "share_of_its_oxygens_on_Si": 0.2, "share_of_its_oxygens_on_Hf": 0.8}, "Tl": {"effective_coordination_number": 3.28, "oxygen_bond_angstrom": 2.611, "share_of_its_oxygens_on_Si": 0.56, "share_of_its_oxygens_on_Hf": 0.56}}, "Si_O_Si_bridges": 45, "oxygens_on_one_Si": 6, "O_O_bonds": 0}, "structure_from_the_learned_potentials": {"cell_angstrom": [10.5, 10.5, 29.0], "elements": "O O Si O O Si O O O O Si Si O Si O O Si Si Si O Si O O O Si Si O O O O Si Si O O O O Si O O O O O Si O Si Si O Si O O O O Si O O O O O O O O Si O Si Si Si O O Si O O O O O Hf O O O O O O Hf Hf Hf Hf O Hf Hf O O O O O O O Hf O Hf O O O O O O Hf O Hf Hf O O Hf O Hf O O O O O Hf Hf Hf O O Hf O O O Hf O O O Hf Hf O O Hf O O O O Hf Hf O O O O La La Tl Tl O Tl Tl O O Tl Tl O", "tags": "10011100110111100111001010010100011010000001010000110001011001111111010121122121211112211111222221211221122211222122111111112222111221221211222211111111111111", "positions_angstrom": [[0.328, 2.914, 11.12], [4.109, 6.675, 7.291], [1.584, 4.051, 7.815], [8.976, 9.479, 12.062], [7.224, 5.712, 10.824], [1.558, 3.995, 11.014], [2.352, 7.379, 5.538], [8.678, 5.124, 7.432], [4.197, 1.722, 9.95], [8.754, 3.478, 9.522], [1.629, 8.667, 6.259], [8.16, 5.695, 12.132], [0.501, 8.348, 13.15], [1.645, 8.845, 9.492], [4.428, 9.206, 12.128], [1.655, 8.47, 7.885], [7.398, 9.168, 8.348], [0.354, 8.062, 14.784], [8.11, 10.481, 11.123], [2.825, 3.167, 11.668], [3.836, 0.393, 6.116], [2.869, 3.189, 7.347], [2.737, 7.976, 10.343], [0.127, 3.354, 7.65], [4.268, 8.383, 10.712], [7.943, 5.652, 6.068], [7.91, 9.407, 5.248], [0.299, 8.598, 10.389], [6.96, 10.434, 7.427], [1.608, 7.021, 15.078], [5.672, 6.67, 7.711], [6.789, 10.482, 5.807], [5.194, 10.15, 5.566], [2.178, 10.406, 9.564], [5.856, 10.194, 14.081], [5.534, 3.272, 6.473], [10.048, 8.26, 11.819], [0.074, 8.82, 5.771], [6.182, 8.06, 8.407], [6.534, 6.389, 6.38], [7.602, 4.289, 5.195], [2.514, 9.981, 5.864], [3.943, 3.288, 6.117], [4.65, 9.576, 9.663], [9.007, 8.393, 5.973], [5.378, 0.019, 12.607], [3.984, 0.674, 7.722], [2.973, 6.073, 6.285], [8.116, 2.613, 7.098], [3.692, 1.853, 5.363], [8.734, 4.118, 12.095], [1.8, 4.301, 9.427], [9.042, 3.619, 7.946], [3.614, 4.779, 5.463], [7.008, 1.477, 5.162], [4.96, 6.889, 10.699], [8.846, 6.849, 5.421], [1.308, 5.24, 11.963], [7.364, 6.024, 13.472], [8.65, 8.45, 7.572], [5.913, 5.393, 8.679], [3.727, 0.355, 9.248], [8.697, 1.489, 11.22], [9.228, 3.007, 10.99], [4.286, 2.645, 11.262], [5.746, 5.464, 10.306], [9.313, 6.821, 11.812], [5.146, 4.047, 10.941], [7.038, 2.917, 5.932], [8.036, 9.769, 9.681], [1.665, 5.462, 7.037], [4.742, 1.576, 12.444], [0.528, 6.0, 23.831], [9.209, 8.275, 18.001], [2.764, 4.379, 19.732], [8.169, 7.741, 21.823], [5.448, 0.746, 22.018], [1.362, 4.83, 17.025], [8.213, 2.489, 23.777], [4.033, 9.418, 20.163], [0.523, 2.5, 23.836], [5.323, 9.256, 18.518], [2.588, 7.645, 19.719], [2.57, 6.34, 16.707], [5.474, 6.015, 17.92], [0.521, 9.502, 23.838], [6.921, 4.24, 23.404], [8.151, 7.981, 19.674], [7.033, 9.849, 19.35], [1.699, 2.663, 19.261], [5.695, 2.393, 16.516], [9.441, 2.482, 20.263], [8.169, 4.238, 21.819], [8.213, 9.486, 23.783], [5.448, 4.245, 22.014], [1.671, 7.751, 23.409], [0.198, 0.748, 22.02], [2.769, 0.772, 19.53], [2.918, 7.757, 21.822], [4.095, 2.535, 20.157], [6.299, 7.476, 19.084], [8.168, 0.737, 21.824], [5.448, 7.749, 22.016], [9.638, 0.774, 18.037], [5.325, 2.707, 18.42], [0.196, 7.75, 22.022], [4.333, 2.496, 22.304], [6.919, 7.741, 23.407], [1.697, 0.685, 17.711], [5.85, 9.181, 16.633], [1.669, 0.75, 23.412], [8.218, 5.985, 23.778], [9.584, 2.495, 22.306], [4.427, 0.71, 18.333], [5.772, 2.494, 23.831], [2.964, 9.502, 23.782], [7.067, 2.162, 19.289], [9.353, 3.819, 17.997], [8.216, 4.019, 19.641], [0.434, 9.529, 17.816], [0.394, 2.44, 17.612], [1.582, 9.491, 19.565], [0.385, 2.394, 15.707], [8.46, 0.756, 19.702], [2.919, 4.248, 21.818], [2.969, 6.0, 23.773], [2.966, 2.504, 23.78], [9.586, 5.994, 22.305], [1.338, 7.643, 17.738], [0.533, 9.399, 15.708], [6.43, 4.491, 18.857], [9.582, 9.497, 22.309], [6.918, 0.74, 23.409], [7.151, 6.209, 16.778], [5.775, 5.994, 23.828], [4.336, 5.997, 22.3], [1.527, 5.93, 19.721], [0.198, 4.245, 22.02], [4.481, 6.076, 16.037], [9.422, 9.51, 20.262], [1.674, 4.248, 23.407], [4.332, 9.498, 22.307], [5.771, 9.494, 23.835], [2.919, 0.754, 21.825], [8.881, 6.009, 19.844], [4.073, 6.021, 20.217], [9.766, 6.064, 17.329], [6.976, 7.698, 15.119], [4.021, 0.49, 15.704], [1.067, 0.895, 14.045], [3.864, 7.542, 18.086], [7.513, 0.854, 15.811], [5.517, 4.078, 14.707], [3.996, 4.393, 18.09], [6.592, 0.059, 11.564], [0.078, 4.507, 14.231], [3.122, 6.319, 13.007], [9.442, 7.358, 15.166]]}, "structure_after_r2SCAN": {"cell_angstrom": [10.5, 10.5, 29.0], "elements": "O O Si O O Si O O O O Si Si O Si O O Si Si Si O Si O O O Si Si O O O O Si Si O O O O Si O O O O O Si O Si Si O Si O O O O Si O O O O O O O O Si O Si Si Si O O Si O O O O O Hf O O O O O O Hf Hf Hf Hf O Hf Hf O O O O O O O Hf O Hf O O O O O O Hf O Hf Hf O O Hf O Hf O O O O O Hf Hf Hf O O Hf O O O Hf O O O Hf Hf O O Hf O O O O Hf Hf O O O O La La Tl Tl O Tl Tl O O Tl Tl O", "tags": "10011100110111100111001010010100011010000001010000110001011001111111010121122121211112211111222221211221122211222122111111112222111221221211222211111111111111", "positions_angstrom": [[0.361, 2.861, 10.994], [4.109, 6.675, 7.291], [1.584, 4.051, 7.815], [9.118, 9.491, 12.021], [7.234, 5.743, 10.916], [1.557, 3.975, 10.97], [2.352, 7.379, 5.538], [8.678, 5.124, 7.432], [4.197, 1.791, 9.874], [8.73, 3.465, 9.505], [1.629, 8.667, 6.259], [8.31, 5.679, 12.118], [0.658, 8.402, 13.054], [1.702, 8.853, 9.483], [4.433, 9.201, 12.164], [1.655, 8.47, 7.885], [7.398, 9.168, 8.348], [0.979, 8.136, 14.665], [8.11, 10.445, 11.185], [2.842, 3.192, 11.617], [3.836, 0.393, 6.116], [2.869, 3.189, 7.347], [2.796, 7.986, 10.318], [0.127, 3.354, 7.65], [4.304, 8.413, 10.741], [7.943, 5.652, 6.068], [7.91, 9.407, 5.248], [0.337, 8.576, 10.31], [6.96, 10.434, 7.427], [2.473, 7.729, 14.643], [5.672, 6.67, 7.711], [6.789, 10.482, 5.807], [5.194, 10.15, 5.566], [2.213, 10.418, 9.565], [5.507, 10.443, 14.272], [5.534, 3.272, 6.473], [10.16, 8.262, 11.778], [0.074, 8.82, 5.771], [6.182, 8.06, 8.407], [6.534, 6.389, 6.38], [7.602, 4.289, 5.195], [2.514, 9.981, 5.864], [3.943, 3.288, 6.117], [4.704, 9.631, 9.715], [9.007, 8.393, 5.973], [5.303, 0.04, 12.714], [3.984, 0.674, 7.722], [2.973, 6.073, 6.285], [8.116, 2.613, 7.098], [3.692, 1.853, 5.363], [8.828, 4.099, 12.025], [1.82, 4.342, 9.405], [9.042, 3.619, 7.946], [3.614, 4.779, 5.463], [7.008, 1.477, 5.162], [4.983, 6.899, 10.735], [8.846, 6.849, 5.421], [1.3, 5.22, 11.922], [7.715, 5.907, 13.572], [8.65, 8.45, 7.572], [5.913, 5.393, 8.679], [3.757, 0.375, 9.256], [8.665, 1.471, 11.18], [9.256, 2.958, 10.945], [4.303, 2.673, 11.208], [5.786, 5.488, 10.321], [9.4, 6.84, 11.752], [5.169, 4.072, 10.915], [7.038, 2.917, 5.932], [7.914, 9.751, 9.736], [1.665, 5.462, 7.037], [4.763, 1.598, 12.342], [1.089, 5.755, 23.652], [9.813, 7.868, 17.845], [3.375, 4.122, 19.55], [8.729, 7.496, 21.643], [6.009, 0.501, 21.838], [2.426, 5.314, 16.14], [8.774, 2.244, 23.597], [4.617, 9.221, 19.984], [1.084, 2.255, 23.657], [5.945, 9.105, 18.278], [3.207, 7.452, 19.494], [3.497, 6.851, 16.125], [6.048, 5.732, 17.944], [1.082, 9.258, 23.658], [7.482, 3.996, 23.225], [8.695, 7.663, 19.511], [7.535, 9.564, 19.396], [2.229, 2.514, 19.138], [6.309, 2.269, 16.359], [9.997, 2.212, 20.058], [8.73, 3.994, 21.639], [8.774, 9.241, 23.603], [6.009, 4.001, 21.835], [2.231, 7.506, 23.229], [0.759, 0.503, 21.841], [3.373, 0.482, 19.432], [3.479, 7.512, 21.642], [4.648, 2.248, 19.999], [6.83, 7.263, 18.996], [8.729, 0.493, 21.645], [6.009, 7.504, 21.837], [10.01, 0.411, 17.865], [5.9, 2.453, 18.256], [0.757, 7.506, 21.842], [4.894, 2.252, 22.124], [7.48, 7.496, 23.228], [2.157, 0.412, 17.758], [6.866, 9.063, 16.558], [2.229, 0.506, 23.232], [8.779, 5.74, 23.598], [10.145, 2.25, 22.126], [4.961, 0.477, 18.107], [6.333, 2.249, 23.652], [3.525, 9.257, 23.602], [7.698, 1.906, 18.943], [10.011, 3.713, 17.906], [8.784, 3.824, 19.478], [0.885, 9.296, 17.861], [0.764, 2.056, 17.768], [2.136, 9.208, 19.573], [1.011, 2.398, 15.945], [8.92, 0.481, 19.566], [3.48, 4.004, 21.639], [3.53, 5.756, 23.593], [3.527, 2.259, 23.6], [10.147, 5.75, 22.126], [2.117, 7.669, 17.507], [0.815, 9.394, 15.681], [6.9, 4.223, 19.018], [10.143, 9.253, 22.129], [7.478, 0.496, 23.229], [7.888, 5.762, 17.037], [6.336, 5.75, 23.649], [4.897, 5.753, 22.12], [2.106, 5.684, 19.281], [0.759, 4.001, 21.841], [5.382, 6.093, 15.955], [10.009, 9.23, 20.018], [2.234, 4.003, 23.227], [4.892, 9.253, 22.127], [6.332, 9.249, 23.655], [3.48, 0.51, 21.645], [9.524, 5.762, 19.789], [4.636, 5.82, 19.989], [11.029, 5.819, 17.474], [7.993, 7.315, 15.496], [3.902, 1.452, 15.542], [0.791, 1.028, 14.02], [4.564, 7.504, 17.9], [7.668, 0.562, 15.21], [5.986, 4.021, 14.576], [4.62, 4.074, 17.954], [6.685, -0.051, 11.883], [0.216, 4.308, 14.252], [3.291, 5.916, 12.941], [10.451, 7.044, 15.172]]}, "run_times": ["melt and quench of 2 cells with the learned potential PET-MAD, 64 runs (158 atoms): 2,806 to 4,915 s each on 4 vCPUs (AMD EPYC, Intel Xeon).", "r²SCAN relaxation, 125 runs (158 atoms): 82 to 870 s each on 16 vCPUs (AMD EPYC, Intel Xeon).", "HSE06 single point, 4 runs (158 atoms): 416 to 994 s each on 16 vCPUs (AMD EPYC, Intel Xeon)."]}